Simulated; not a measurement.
{"material": "amorphous Mg₀.₆Hf₀.₄O₁.₄ on monolayer WS₂", "family": "amorphous insulators on monolayer channels", "design": {"channel": "WS2", "host": "Mg", "guest": "Hf", "share": 0.4, "nitrogen": 0}, "what": "one periodic stack of amorphous Mg₀.₆Hf₀.₄O₁.₄ and monolayer WS₂, with two interfaces", "formula": "Hf21Mg31W12H8O77S24", "method": "A stack is periodic, with one perfect trigonal prismatic sheet of 12 formula units between the two faces of a film of the insulator. The film was melted and quenched alone by the learned potential PET-MAD, with every mass set to 25 u, and four hydrogens on each face, which extra anions balance (two H₂O in an oxide). Restraints kept it within 21 Å, the anions apart, and each hydrogen on an anion near its face. That potential, with D3's dispersion, laid the sheet on the film and set the stack's height. Then r²SCAN+rVV10 relaxed its atoms for up to about eight steps at Γ, and r²SCAN at one other k-point lined up the sheet and the film's middle by the potentials at their atoms. The insulator's edges are medians over 6 cells of the glass alone, which PET-MAD quenched and r²SCAN relaxed. They are from PBE0 with 1/ε∞ of exact exchange, in one snapshot of PET-MAD's zero-point and 300 K vibrations. The sheet is cut from the 2H crystal, as r²SCAN+rVV10 relaxes that. Its edges are the free sheet's in HSE06, each moved as spin–orbit coupling moves r²SCAN's. The code is our DFT code, but for the crystal, the spin–orbit shifts and the glass's ε∞, which are VASP's.", "check_against_measurements": {"summary": "This method failed its check, against 20 barriers for holes by photoemission on MoS₂ and WS₂ of one or more layers. A change of insulator was 1.31 eV off (root mean square), where 0.5 was allowed and predicting no change gives 1.28. The values were 1.0 eV off, and the worst, one each of TiO₂ and ZnO, 2.5 eV. Three changes of channel on silica were 0.95 eV off, against 0.57. Six conduction edges by internal photoemission were from 0.4 eV too low to 1.4 eV too high. These figures are from before hydrogen was tethered to the anions in the melt. The channel's gap, which the barrier for electrons subtracts, is unchecked, as are the density, the permittivity and the bonds.", "properties": {}}, "caveats": ["The barriers rest on the dipoles of the film's faces, which the potential and the assumed amount of hydrogen set, and the standard errors leave that out. The potential feels no long-range field, and nothing keeps a film unpolarised. So a stack's barriers are for the film's middle, between faces whose own can differ by 2 eV. An insulator that is grown on a sheet may meet it quite differently, and its screening of the sheet's gap isn't included.", "A stack has a gap if r²SCAN gives it over 0.3 eV at its one k-point. The others are averaged in, and the mean is unsound if they are the majority.", "By our own rule, a cell is partly crystallised if its cations' strongest Bragg peak is over half a perfect crystal's. Glassy ones have 0.15 to 0.4 of it, and some lie between.", "The hybrid's gaps of these glasses can miss those of real films by about 2 eV either way. Silica's is 9.9 eV against a measured 8.9 (Afanas'ev and Stesmans, 2000).", "The quick quench leaves defects in some films, such as molecules of water, or silicon with under four anions."], "this_stack": {"electron_barrier_ev": 2.366, "hole_barrier_ev": 1.755, "r2scan_gap_at_one_k_point_ev": 1.981}, "mean_of_all_stacks": {"electron_barrier_ev": 2.635, "hole_barrier_ev": 1.485, "percent_with_a_gap": 100.0}, "partly_crystallised": false, "strongest_bragg_peak_of_the_cations": 0.382, "closest_pair_across_without_hydrogen": {"atoms": "S–O", "angstrom": 2.84}, "hydrogens_on_no_anion": 0, "oxygens_with_two_or_more_hydrogens": 1, "quench_ps": 14.7, "structure_from_learned_potential": {"lattice_angstrom": [[10.97, 0.0, 0.0], [-5.485, 9.5, 0.0], [0.0, 0.0, 24.558]], "sites_fractional": [["W", 0.1512, 0.6625, 0.0702], ["S", 0.8171, 0.3275, 0.0067], ["S", 0.8176, 0.3294, 0.1342], ["W", 0.3171, 0.9956, 0.071], ["S", 0.9848, 0.6618, 0.0062], ["S", 0.9844, 0.6627, 0.1334], ["W", 0.1501, 0.1615, 0.0713], ["S", 0.8179, 0.8297, 0.0062], ["S", 0.8192, 0.8289, 0.1331], ["W", 0.3157, 0.4952, 0.0704], ["S", 0.9846, 0.1624, 0.0072], ["S", 0.9836, 0.1622, 0.1347], ["W", 0.4845, 0.8301, 0.0703], ["S", 0.1503, 0.4952, 0.0066], ["S", 0.151, 0.4965, 0.1342], ["W", 0.4837, 0.3289, 0.0713], ["S", 0.1524, 0.9972, 0.0067], ["S", 0.1498, 0.9945, 0.1345], ["W", 0.6519, 0.6629, 0.0699], ["S", 0.3165, 0.329, 0.0086], ["S", 0.3172, 0.3299, 0.1345], ["W", 0.8186, 0.9957, 0.0706], ["S", 0.4837, 0.6633, 0.0071], ["S", 0.4827, 0.6608, 0.1323], ["W", 0.6514, 0.1628, 0.0707], ["S", 0.3187, 0.8304, 0.0068], ["S", 0.318, 0.8289, 0.1342], ["W", 0.8185, 0.4953, 0.0701], ["S", 0.4837, 0.1627, 0.0079], ["S", 0.4846, 0.1627, 0.1347], ["W", 0.9852, 0.829, 0.0697], ["S", 0.6497, 0.4939, 0.0072], ["S", 0.6526, 0.4975, 0.1334], ["W", 0.9842, 0.3291, 0.0707], ["S", 0.6526, 0.9966, 0.0073], ["S", 0.6515, 0.996, 0.134], ["Mg", 0.1972, 0.7159, 0.5666], ["Mg", 0.5347, 0.671, 0.3835], ["O", 0.9148, 0.2153, 0.8644], ["Hf", 0.8134, 0.4783, 0.5585], ["Mg", 0.854, 0.4032, 0.7468], ["O", 0.8923, 0.9751, 0.4012], ["Mg", 0.3862, 0.2396, 0.2873], ["Mg", 0.5546, 0.901, 0.5578], ["O", 0.3928, 0.761, 0.6026], ["Hf", 0.902, 0.053, 0.5885], ["O", 0.1993, 0.8234, 0.6503], ["Hf", 0.7355, 0.0961, 0.7251], ["Mg", 0.6528, 0.7986, 0.8008], ["Hf", 0.856, 0.7742, 0.3911], ["O", 0.4148, 0.0308, 0.7253], ["Hf", 0.646, 0.5668, 0.7212], ["O", 0.9999, 0.7718, 0.4535], ["O", 0.7085, 0.8902, 0.8731], ["O", 0.9035, 0.9309, 0.6511], ["O", 0.8993, 0.361, 0.5865], ["O", 0.0956, 0.4329, 0.2813], ["O", 0.446, 0.7887, 0.3877], ["O", 0.6766, 0.8039, 0.5761], ["Hf", 0.8312, 0.151, 0.3598], ["Hf", 0.4914, 0.0195, 0.3428], ["O", 0.7106, 0.4552, 0.763], ["O", 0.6414, 0.7806, 0.2308], ["O", 0.411, 0.2606, 0.7869], ["O", 0.9771, 0.3208, 0.7442], ["O", 0.8331, 0.3261, 0.3411], ["O", 0.6729, 0.6786, 0.4447], ["Hf", 0.4052, 0.8658, 0.6694], ["O", 0.4623, 0.036, 0.6194], ["O", 0.1752, 0.0827, 0.7073], ["O", 0.9247, 0.2306, 0.4836], ["Mg", 0.2579, 0.2723, 0.5538], ["O", 0.0769, 0.0732, 0.8034], ["O", 0.7013, 0.7301, 0.333], ["Mg", 0.1568, 0.877, 0.2856], ["Hf", 0.0274, 0.3692, 0.6548], ["O", 0.8346, 0.5656, 0.3835], ["O", 0.2342, 0.9139, 0.5354], ["O", 0.2865, 0.2914, 0.3426], ["O", 0.0028, 0.793, 0.7331], ["Hf", 0.0369, 0.2328, 0.8044], ["Mg", 0.6976, 0.1875, 0.6138], ["O", 0.9926, 0.0045, 0.5288], ["Hf", 0.9869, 0.6931, 0.6646], ["Mg", 0.6991, 0.5048, 0.4524], ["Mg", 0.1797, 0.9292, 0.4222], ["O", 0.8736, 0.1608, 0.659], ["O", 0.3338, 0.73, 0.7399], ["O", 0.3825, 0.2379, 0.5034], ["O", 0.7672, 0.6029, 0.6545], ["O", 0.7398, 0.0717, 0.5633], ["O", 0.984, 0.6769, 0.5775], ["Mg", 0.0168, 0.1212, 0.459], ["O", 0.9254, 0.0754, 0.2993], ["O", 0.6142, 0.9314, 0.6771], ["O", 0.3735, 0.2523, 0.8939], ["O", 0.3904, 0.5881, 0.3104], ["O", 0.6706, 0.0936, 0.414], ["O", 0.503, 0.3667, 0.6866], ["O", 0.6958, 0.2055, 0.7891], ["O", 0.5319, 0.0429, 0.51], ["O", 0.0346, 0.6725, 0.27], ["O", 0.5254, 0.2016, 0.3181], ["O", 0.2322, 0.4153, 0.6842], ["Mg", 0.2482, 0.0698, 0.7904], ["Mg", 0.4986, 0.9254, 0.4467], ["O", 0.3684, 0.9768, 0.4094], ["Mg", 0.3931, 0.8989, 0.7898], ["O", 0.9824, 0.5206, 0.6867], ["Hf", 0.2143, 0.4308, 0.347], ["O", 0.3561, 0.501, 0.4155], ["Mg", 0.3036, 0.642, 0.4426], ["Mg", 0.2814, 0.0299, 0.6588], ["Mg", 0.3189, 0.7184, 0.3248], ["O", 0.428, 0.4884, 0.5686], ["Mg", 0.4087, 0.3973, 0.8375], ["O", 0.2388, 0.4063, 0.8047], ["Hf", 0.0876, 0.0876, 0.3408], ["O", 0.5206, 0.4243, 0.2548], ["O", 0.7509, 0.7801, 0.7373], ["O", 0.5156, 0.5842, 0.787], ["O", 0.5852, 0.0985, 0.9018], ["Mg", 0.3515, 0.5669, 0.6198], ["Mg", 0.9942, 0.5849, 0.4371], ["Mg", 0.2906, 0.2712, 0.6793], ["O", 0.6629, 0.0138, 0.3134], ["Mg", 0.0304, 0.8473, 0.528], ["Mg", 0.7468, 0.9059, 0.288], ["Hf", 0.4085, 0.0974, 0.5467], ["Mg", 0.7315, 0.1777, 0.4892], ["Mg", 0.6763, 0.3634, 0.3567], ["O", 0.1947, 0.3251, 0.4895], ["Mg", 0.4123, 0.0967, 0.8929], ["O", 0.6822, 0.5454, 0.5329], ["Hf", 0.3449, 0.3064, 0.4315], ["O", 0.626, 0.2991, 0.5761], ["O", 0.8289, 0.4338, 0.4829], ["Mg", 0.6869, 0.7996, 0.6571], ["Mg", 0.9832, 0.5123, 0.3196], ["Mg", 0.5558, 0.6101, 0.273], ["O", 0.0801, 0.2534, 0.5912], ["O", 0.5888, 0.9374, 0.7918], ["O", 0.1492, 0.5776, 0.3743], ["O", 0.5306, 0.5468, 0.8961], ["O", 0.5417, 0.3704, 0.4103], ["O", 0.3275, 0.1942, 0.6099], ["O", 0.8615, 0.0504, 0.7672], ["O", 0.201, 0.0723, 0.2789], ["Mg", 0.527, 0.3936, 0.6036], ["Hf", 0.9682, 0.9524, 0.7316], ["Hf", 0.7073, 0.0809, 0.8537], ["Hf", 0.5793, 0.6567, 0.522], ["O", 0.139, 0.5843, 0.4915], ["O", 0.1604, 0.5201, 0.5977], ["O", 0.4981, 0.6212, 0.6815], ["Hf", 0.552, 0.2475, 0.743], ["O", 0.0492, 0.2513, 0.3798], ["O", 0.3077, 0.9685, 0.8365], ["Hf", 0.0695, 0.3888, 0.5255], ["O", 0.1781, 0.1071, 0.4211], ["O", 0.0483, 0.8787, 0.3514], ["O", 0.3375, 0.8857, 0.2948], ["O", 0.474, 0.7566, 0.495], ["O", 0.706, 0.2525, 0.6895], ["Hf", 0.3451, 0.5553, 0.7451], ["H", 0.0645, 0.3716, 0.2503], ["H", 0.0317, 0.646, 0.2324], ["H", 0.5911, 0.8094, 0.2072], ["H", 0.577, 0.4193, 0.2259], ["H", 0.3456, 0.2693, 0.9289], ["H", 0.5627, 0.51, 0.9254], ["H", 0.5187, 0.6198, 0.9131], ["H", 0.7666, 0.8864, 0.9015]]}, "structure_after_r2scan": {"lattice_angstrom": [[10.97, 0.0, 0.0], [-5.485, 9.5, 0.0], [0.0, 0.0, 24.558]], "sites_fractional": [["W", 0.0999, 0.6157, 0.0728], ["S", 0.7672, 0.2815, 0.0083], ["S", 0.766, 0.2828, 0.1366], ["W", 0.2663, 0.9491, 0.0734], ["S", 0.9345, 0.6157, 0.0081], ["S", 0.9324, 0.6152, 0.1361], ["W", 0.0982, 0.1145, 0.0744], ["S", 0.7662, 0.7825, 0.0085], ["S", 0.7688, 0.7821, 0.136], ["W", 0.2657, 0.4496, 0.0742], ["S", 0.9333, 0.1152, 0.0095], ["S", 0.9312, 0.1149, 0.1377], ["W", 0.4332, 0.7828, 0.0734], ["S", 0.0999, 0.4485, 0.0094], ["S", 0.0982, 0.4489, 0.1374], ["W", 0.4319, 0.2815, 0.0735], ["S", 0.1009, 0.9509, 0.0092], ["S", 0.0984, 0.9467, 0.1374], ["W", 0.6, 0.6164, 0.0729], ["S", 0.2632, 0.2821, 0.0117], ["S", 0.266, 0.2821, 0.1382], ["W", 0.7662, 0.9487, 0.0731], ["S", 0.4315, 0.6156, 0.0098], ["S", 0.4337, 0.6158, 0.1373], ["W", 0.5996, 0.1165, 0.0723], ["S", 0.267, 0.783, 0.0093], ["S", 0.2659, 0.7821, 0.1373], ["W", 0.7678, 0.4488, 0.0718], ["S", 0.4319, 0.1156, 0.0092], ["S", 0.4334, 0.1158, 0.1373], ["W", 0.9337, 0.782, 0.072], ["S", 0.5984, 0.4477, 0.0093], ["S", 0.6021, 0.4494, 0.1354], ["W", 0.9325, 0.2818, 0.0732], ["S", 0.5994, 0.9489, 0.009], ["S", 0.6003, 0.9517, 0.1362], ["Mg", 0.2113, 0.7276, 0.5668], ["Mg", 0.5482, 0.6857, 0.3818], ["O", 0.9299, 0.2119, 0.8647], ["Hf", 0.8197, 0.4954, 0.5649], ["Mg", 0.872, 0.4107, 0.7506], ["O", 0.908, 0.9877, 0.4007], ["Mg", 0.396, 0.2575, 0.2889], ["Mg", 0.5685, 0.9227, 0.5571], ["O", 0.4108, 0.7749, 0.6019], ["Hf", 0.9039, 0.0601, 0.5886], ["O", 0.2172, 0.8319, 0.6493], ["Hf", 0.7551, 0.1064, 0.7256], ["Mg", 0.6738, 0.8132, 0.7947], ["Hf", 0.8704, 0.7881, 0.3889], ["O", 0.4253, 0.0375, 0.7251], ["Hf", 0.6612, 0.5683, 0.7161], ["O", 0.0105, 0.787, 0.454], ["O", 0.7184, 0.8882, 0.8713], ["O", 0.9199, 0.939, 0.6487], ["O", 0.9057, 0.378, 0.5917], ["O", 0.1059, 0.45, 0.2832], ["O", 0.4664, 0.81, 0.3847], ["O", 0.7079, 0.8356, 0.5737], ["Hf", 0.8422, 0.1709, 0.3556], ["Hf", 0.5029, 0.0341, 0.3404], ["O", 0.7273, 0.4636, 0.7617], ["O", 0.6263, 0.7969, 0.2304], ["O", 0.4443, 0.2447, 0.8046], ["O", 0.9851, 0.3155, 0.7445], ["O", 0.8425, 0.3433, 0.336], ["O", 0.6908, 0.696, 0.4419], ["Hf", 0.4222, 0.8752, 0.6699], ["O", 0.4775, 0.0466, 0.6179], ["O", 0.1919, 0.0925, 0.7049], ["O", 0.9386, 0.2487, 0.4854], ["Mg", 0.2114, 0.209, 0.5476], ["O", 0.096, 0.0772, 0.8008], ["O", 0.7155, 0.7451, 0.3298], ["Mg", 0.1722, 0.895, 0.2846], ["Hf", 0.0381, 0.3775, 0.6551], ["O", 0.8529, 0.5788, 0.3833], ["O", 0.2481, 0.9281, 0.534], ["O", 0.2962, 0.3076, 0.3444], ["O", 0.0224, 0.8028, 0.7324], ["Hf", 0.0522, 0.2323, 0.804], ["Mg", 0.7053, 0.2047, 0.6145], ["O", 0.0247, 0.0324, 0.5306], ["Hf", 0.0088, 0.699, 0.6657], ["Mg", 0.718, 0.522, 0.453], ["Mg", 0.1926, 0.9444, 0.4224], ["O", 0.8904, 0.1654, 0.6593], ["O", 0.3528, 0.7338, 0.738], ["O", 0.3992, 0.2575, 0.506], ["O", 0.788, 0.5945, 0.6512], ["O", 0.7513, 0.0932, 0.5644], ["O", 0.0006, 0.6917, 0.5781], ["Mg", 0.026, 0.1404, 0.4556], ["O", 0.9376, 0.0888, 0.2979], ["O", 0.6306, 0.9411, 0.6773], ["O", 0.3814, 0.2714, 0.9001], ["O", 0.3984, 0.5997, 0.3109], ["O", 0.6888, 0.1194, 0.4114], ["O", 0.4958, 0.3642, 0.6991], ["O", 0.7198, 0.2168, 0.7906], ["O", 0.5508, 0.0645, 0.5067], ["O", 0.0509, 0.6904, 0.2706], ["O", 0.5346, 0.217, 0.3179], ["O", 0.2451, 0.4257, 0.6812], ["Mg", 0.2619, 0.0636, 0.7853], ["Mg", 0.5214, 0.9483, 0.4438], ["O", 0.3807, 0.9894, 0.4075], ["Mg", 0.4027, 0.8972, 0.7906], ["O", 0.0073, 0.5318, 0.6928], ["Hf", 0.2232, 0.4467, 0.349], ["O", 0.369, 0.5192, 0.4168], ["Mg", 0.3223, 0.6656, 0.4427], ["Mg", 0.2999, 0.0409, 0.657], ["Mg", 0.3299, 0.7334, 0.3247], ["O", 0.4455, 0.5297, 0.5586], ["Mg", 0.4272, 0.4045, 0.8377], ["O", 0.257, 0.4044, 0.8004], ["Hf", 0.0994, 0.1024, 0.3408], ["O", 0.5347, 0.4417, 0.258], ["O", 0.7666, 0.7826, 0.732], ["O", 0.5357, 0.5921, 0.7844], ["O", 0.5986, 0.1168, 0.8993], ["Mg", 0.3639, 0.5782, 0.6173], ["Mg", 0.0094, 0.6008, 0.4417], ["Mg", 0.2977, 0.2795, 0.6729], ["O", 0.675, 0.0321, 0.3098], ["Mg", 0.0435, 0.8597, 0.5289], ["Mg", 0.7563, 0.9204, 0.2857], ["Hf", 0.4251, 0.1082, 0.5457], ["Mg", 0.7495, 0.2105, 0.488], ["Mg", 0.6862, 0.3782, 0.3563], ["O", 0.2059, 0.3313, 0.4897], ["Mg", 0.4351, 0.1315, 0.8773], ["O", 0.6888, 0.5582, 0.5315], ["Hf", 0.3583, 0.3249, 0.4327], ["O", 0.63, 0.3104, 0.5752], ["O", 0.8425, 0.4517, 0.4874], ["Mg", 0.6997, 0.8097, 0.6558], ["Mg", 0.9933, 0.5356, 0.3239], ["Mg", 0.563, 0.626, 0.2723], ["O", 0.0865, 0.2629, 0.5906], ["O", 0.6018, 0.9472, 0.7913], ["O", 0.1646, 0.5973, 0.3762], ["O", 0.5504, 0.5628, 0.8928], ["O", 0.5562, 0.3882, 0.4119], ["O", 0.3338, 0.202, 0.6061], ["O", 0.8725, 0.0464, 0.7676], ["O", 0.2131, 0.0896, 0.2782], ["Mg", 0.5092, 0.3951, 0.5704], ["Hf", 0.9836, 0.9589, 0.7285], ["Hf", 0.7193, 0.0884, 0.8539], ["Hf", 0.6035, 0.6884, 0.5187], ["O", 0.1587, 0.6004, 0.4926], ["O", 0.171, 0.5326, 0.5982], ["O", 0.515, 0.6258, 0.6772], ["Hf", 0.5674, 0.2558, 0.7447], ["O", 0.0558, 0.264, 0.3798], ["O", 0.3134, 0.9636, 0.8363], ["Hf", 0.0903, 0.4031, 0.5266], ["O", 0.1934, 0.124, 0.4219], ["O", 0.0646, 0.8945, 0.3509], ["O", 0.3521, 0.9003, 0.2915], ["O", 0.4979, 0.7861, 0.4922], ["O", 0.7202, 0.2589, 0.691], ["Hf", 0.3655, 0.5595, 0.7423], ["H", 0.0557, 0.3731, 0.2582], ["H", 0.065, 0.6572, 0.2362], ["H", 0.5579, 0.8249, 0.2226], ["H", 0.5976, 0.4325, 0.2334], ["H", 0.33, 0.269, 0.932], ["H", 0.5634, 0.5304, 0.9279], ["H", 0.5955, 0.6647, 0.8937], ["H", 0.7975, 0.9002, 0.8926]]}, "definitions": "The barrier for holes is the channel's valence edge less the insulator's, and that for electrons is the insulator's conduction edge less the channel's. By our own rule, the glass's valence edge passes over one filled level for every 20 anions, which in oxides usually puts it 0.2 to 0.7 eV under the highest, and with nitrogen can put it further. Its conduction edge passes over up to as many empty levels that are spread over fewer than ten atoms.", "run_times": ["r²SCAN and HSE06 on the channel in our DFT code, 2 runs (3 to 12 atoms): 22 to 28 s each on 16 vCPUs (AMD EPYC, Intel Xeon).", "melt, quench and vibrations of the glass with PET-MAD, 6 runs (113 atoms): 3,678 to 3,972 s each on 4 vCPUs (AMD EPYC).", "r²SCAN relaxation of the glass in our DFT code, 6 runs (113 atoms): 161 to 482 s each on 16 vCPUs (AMD EPYC, Intel Xeon).", "levels of the glass in our DFT code, once with HSE06 and twice with dielectric-dependent PBE0, 6 runs (113 atoms): 420 to 601 s each on 16 vCPUs (AMD EPYC).", "melt and quench of the film with PET-MAD, 16 runs (137 atoms): 1,039 to 3,076 s each on 4 vCPUs (AMD EPYC, Intel Xeon).", "relaxation of the sheet on the film with PET-MAD and D3, 16 runs (173 atoms): 368 to 714 s each on 4 vCPUs (AMD EPYC).", "r²SCAN+rVV10 relaxation of the stack in our DFT code, 16 runs (173 atoms): 63 to 278 s each on 16 vCPUs (AMD EPYC, Intel Xeon)."]}